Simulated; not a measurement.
{"formula": "BaFeZnGa2", "space_group": "P4/mmm", "property": "optical response and colour of a metal", "method": {"name": "r²SCAN", "program": "dft", "known_error": "In our tests on 21 metals, its reflectance near 633 nm missed the measured one by 4 percentage points in the median, but by 19 to 28 in copper, TiN and AuAl₂, and in an earlier test by 38 in VN."}, "notes": ["The spectrum is that of independent particles, without local fields or spin–orbit coupling. The free electrons' damping isn't calculated, but taken as 0.1 eV. The transitions between bands are smeared by 0.1 eV, and their lifetimes, which would smooth peaks and dips, are left out.", "A reflectance is a flat surface's at normal incidence, and the colour is that of its mirror reflection in daylight. They and ε are means over polarisations. The film is free-standing and has that mean ε, and the sunlight is AM1.5G. The sphere is far smaller than the wavelength, and a value for a range is a mean over photon energy. The dip is the lowest clear local minimum from 390 to 750 nm, and its place is only rough.", "These are the figures of the magnetic order that is given, and can change much with that order. The plasma energy and colour can be far off if the moments are false.", "The lowest plasmon is taken as the first energy at which ε₁ rises through zero with an ε₂ under 2, or under 5 if that zero is sharp. The strongest peak of energy loss can lie far higher. Over 8 eV ε₁ often grazes zero, so the plasmon can be many eV wide, and another zero could have counted. Its energy hasn't been tested against measurement.", "The remaining notes are on the crystal's structure and ground state.", "r²SCAN puts the magnetic metals Cr, Fe and Co too low in energy beside many of their compounds, so one that has been made can seem unstable, most of all where that element is among its competing phases.", "r²SCAN can give a metal moments that are too large, or that the real one lacks, and can choose the wrong order."], "structure": {"cell": {"a": 4.713, "c": 4.872}, "sites": [["Ba", "1a", 0, 0, 0], ["Fe", "1d", 0.5, 0.5, 0.5], ["Zn", "1c", 0.5, 0.5, 0], ["Ga", "2e", 0, 0.5, 0.5]], "relaxed_in": "r²SCAN", "starting_structure": "a calculated one from the Alexandria database"}, "values": {"unscreened_plasma_energy_of_free_electrons_eV": 1.64, "least_unscreened_plasma_energy_over_polarisations_eV": 1.48, "polarisation_of_plasmon_and_onset": "across c", "lowest_plasmon_eV": 12.0, "interband_onset_eV": null, "reflectance_percent": {"450 nm": 53, "550 nm": 49, "633 nm": 53, "650 nm": 53}, "permittivity_at_633_nm": {"ε1": 5.1, "ε2": 23}, "dip_in_reflectance": {"wavelength_nm": 560, "reflectance_percent": 49}, "interband_ε2": {"0.5 eV": 25, "0.75 eV": 24, "1 eV": 15, "1.25 eV": 17, "1.5 eV": 17, "2 eV": 22, "3 eV": 15, "5 eV": 5.8}, "colour_CIELAB": {"L*": 76, "a*": 3, "b*": -2, "C*": 4}, "sunlight_absorbed_by_an_opaque_piece_percent": 50, "daylight_through_a_10_nm_film_percent": 23, "width_of_hyperbolic_range_eV": 0.0, "absorption_of_a_small_sphere_in_water_um2_per_um3": {"400 to 700 nm": 13, "700 to 1350 nm": 3.6}, "mean_interband_ε2_from_800_to_2500_nm": 19}, "ground_state": {"method": "r²SCAN", "program": "dft", "energy_above_hull_meV_per_atom": 132, "magnetic_order": "antiferromagnetic"}, "notes_on_the_results": {"notes": ["The free electrons' plasma energy is 1.64 eV (1.7 across c and 1.5 along c). The plasmon is given for light polarised across c, where the crystal conducts best. That polarisation's ε₁ first rises through zero at 0.23 eV, but with an ε₂ of 54 that is too damped to count as a plasmon. The lowest zero that is sharp, or has little loss, is the plasmon at 12.00 eV.", "Up to 8 eV, the mean ε₂ of the transitions between bands has a local peak of 26 at 1.8 eV. For light polarised across c, the ε₂ of the transitions between bands is already over 1 at 0.3 eV, the lowest energy that is looked at, so no onset is given. A clear window, in which it stays under 1 just above the plasmon, is looked for only where the plasmon lies under 5 eV.", "At 633 nm, depending on the polarisation, it reflects 51% across c and 57% along c, a contrast of 6 points.", "The absorption of a small sphere of it in water has no strong, clear peak between 0.5 and 5 eV, but rises to 86 μm² per μm³ by 5 eV. The sphere's plasmon needs ε₁ near −3.5 and a small ε₂.", "From 2.70 eV to 2.89 eV, ε₁ is negative for one polarisation and positive for another, and that is the widest of several such stretches. But to count as hyperbolic it has to be larger in size than ε₂ in both, and no such range is 0.05 eV wide. Within that stretch it comes nearest at 2.83 eV, where ε is −2.1 + 19i across c and 2.0 + 18i along c."]}, "run_times": {"this_property": ["r²SCAN single point with independent-particle optics (10 atoms, 432 k-points, 147 bands, k·p interpolation between the k-points, spin-polarised): 73 s on 16 vCPUs (Intel Xeon)."]}}